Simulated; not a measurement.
{"material": "amorphous Al₇₇La₂₃ oxynitride with 17% N", "family": "amorphous high-κ oxides", "design": {"base": "Al", "second": "La", "second_percent": 23, "third": null, "third_percent": 0, "fourth": null, "fourth_percent": 0, "nitrogen": 17}, "nominal_atomic_percent": {"Al": 32.32, "La": 9.65, "N": 9.86, "O": 48.16}, "method": "One cell of this glass, which learned potentials quenched from the melt and DFT then relaxed. One cell's values scatter about the glass's. Springs kept the hot anions from pairing. So fast a quench leaves more disorder than a real glass has, and the composition may really crystallise or unmix. VASP then calculated the cells in r²SCAN+rVV10 at one k-point, without spin. A cell counts as relaxed if no force is over 0.15 eV/Å. A learned potential proposes how the ions follow a strain or a field, and directions in which it slides are pinned. That can leave one cell's modulus a fifth too high. The moduli are Voigt's averages, an upper bound. Neighbours are counted within 1.32 times the cation's usual distance to its three nearest anions, and their means are over the cations. The mean bond length averages each kind of bond's median. The formation energy is from the elements' crystals and molecules, whose runs had their own cutoff and k-meshes, with no correction. The electrons' responses are plain r²SCAN's. The spectrum is of independent electrons on a finer mesh, with the empty bands raised by HSE06's shift. Tauc's line is fitted where α is 30,000 to 200,000 per cm, and no gap is given where it ends well below the cells' lowest transitions. The index is at 633 nm, from ε∞ in a finite field, with that spectrum's dispersion.", "check_against_measurements": {"summary": "Against measurements on dense films and bulk glasses of oxides and oxynitrides, this method's mean error, and its root-mean-square error in a change, were: density 1% low and 5% (45 cases); Young's modulus 18% low and 21% (29 cases); index 1% high and 3% (34 cases); dielectric constant κ 3% low and 37% (76 cases); Tauc gap 13% low and 23% (31 cases, and 1 with no value). Over amorphous materials of all sorts, they were 1% high and 2% for 50 bond lengths, and 1% high and 13% for 53 coordination numbers. No formation energy or thermal conductivity was compared.", "properties": {"density": {"bar": "met", "least_change_taken_as_resolved": "12%"}, "Young's modulus": {"bar": "missed, with an error in a change of 21% (23% among films), against a bar of 11% and 64% for predicting no change", "least_change_taken_as_resolved": "26%"}, "refractive index": {"bar": "missed, with an error in a change of 4.1% among films, against a bar of 3.5% and 19% for predicting no change", "least_change_taken_as_resolved": "7%"}, "dielectric constant κ": {"bar": "missed, with an error in a change of 37% (45% among films), against a bar of 15% and 90% for predicting no change", "least_change_taken_as_resolved": "57%"}, "Tauc gap": {"bar": "missed, with an error in a change of 23%, against a bar of 9% and 39% for predicting no change", "least_change_taken_as_resolved": "26%"}, "mean bond length": {"bar": "missed, with an error in a change of 2.7% among films, against a bar of 2% and 22% for predicting no change", "least_change_taken_as_resolved": "4%"}, "mean coordination number": {"bar": "missed, with an error in a change of 13% (15% among films), against a bar of 10% and 69% for predicting no change", "least_change_taken_as_resolved": "17%"}}}, "atoms_in_the_cell": {"Al": 32, "La": 10, "N": 10, "O": 48}, "density_g_per_cm3": 4.01, "youngs_modulus_gpa": 105.623, "mean_coordination": 4.786, "mean_bond_length_angstrom": 2.058, "formation_energy_ev_per_atom": -2.985, "static_dielectric_constant": 12.428, "refractive_index": 1.845, "tauc_gap_ev": 4.734, "bulk_modulus_gpa": 88.048, "shear_modulus_gpa": 40.622, "electronic_dielectric_constant": 3.322, "hse06_gap_between_levels_at_gamma_ev": 4.156, "failures": [], "structure_from_the_learned_potential": {"cubic_cell_side_angstrom": 10.93, "positions_angstrom": {"Al": [[0.872, 4.318, 1.195], [9.203, 3.554, 5.005], [7.055, 9.53, 0.239], [10.294, 1.38, 6.909], [9.531, 4.934, 7.181], [3.739, 8.995, 0.192], [6.066, 7.888, 2.821], [7.691, 0.921, 5.545], [5.751, 10.858, 7.076], [6.56, 10.816, 2.839], [3.674, 10.406, 3.06], [0.142, 1.931, 0.686], [10.151, 5.632, 10.069], [4.399, 0.08, 9.701], [1.366, 3.395, 6.136], [1.046, 9.818, 1.392], [8.903, 4.072, 1.598], [10.039, 8.452, 10.326], [3.647, 9.35, 5.79], [7.614, 1.757, 0.452], [3.073, 2.925, 0.04], [7.946, 8.998, 4.76], [7.062, 2.898, 3.192], [2.192, 2.502, 3.14], [4.91, 1.854, 1.382], [4.305, 6.187, 9.96], [1.792, 4.382, 9.28], [9.165, 2.716, 9.54], [5.402, 7.847, 7.57], [7.441, 6.569, 0.075], [10.561, 7.037, 5.346], [1.67, 6.864, 0.323]], "La": [[1.124, 10.864, 8.756], [6.137, 5.689, 5.469], [5.289, 4.992, 1.669], [0.769, 10.313, 4.999], [4.578, 2.226, 5.21], [9.498, 7.903, 2.438], [2.406, 6.973, 3.592], [8.641, 8.657, 7.8], [5.553, 3.005, 8.638], [1.811, 7.411, 7.828]], "N": [[4.271, 1.647, 10.632], [7.002, 7.965, 1.216], [8.963, 6.969, 10.045], [0.425, 8.218, 0.691], [1.3, 3.155, 10.642], [3.486, 7.224, 0.273], [8.72, 3.58, 3.322], [1.017, 5.956, 9.753], [9.329, 2.51, 0.47], [6.466, 2.785, 1.453]], "O": [[5.97, 5.771, 10.305], [1.928, 4.189, 7.577], [3.568, 4.442, 9.996], [0.201, 9.677, 2.922], [9.175, 1.836, 5.635], [5.333, 9.46, 3.024], [0.038, 8.814, 8.851], [10.08, 6.566, 6.996], [2.473, 0.849, 3.616], [0.636, 0.299, 0.4], [6.563, 1.514, 6.728], [9.507, 4.375, 8.889], [2.989, 9.906, 9.762], [7.486, 2.131, 9.613], [3.464, 3.027, 1.846], [4.692, 10.737, 5.655], [5.311, 9.802, 10.711], [4.613, 0.834, 8.146], [5.944, 9.432, 8.074], [1.338, 7.395, 5.59], [7.216, 7.521, 4.156], [2.883, 9.239, 4.201], [10.708, 6.461, 3.713], [0.722, 2.824, 2.217], [9.573, 8.498, 5.195], [8.046, 9.919, 3.312], [4.476, 7.845, 6.051], [6.939, 7.078, 7.219], [7.477, 10.152, 6.013], [2.281, 9.657, 6.895], [4.873, 0.789, 2.716], [2.341, 3.465, 4.63], [10.282, 10.574, 6.94], [8.584, 9.585, 10.207], [4.854, 6.612, 3.234], [7.676, 5.303, 1.303], [5.738, 3.842, 3.895], [1.025, 1.664, 6.374], [7.151, 0.172, 1.119], [1.864, 5.627, 1.687], [4.154, 6.937, 8.424], [10.634, 4.05, 5.986], [4.99, 3.92, 6.661], [2.863, 9.76, 1.576], [10.236, 1.769, 8.584], [8.173, 4.474, 6.164], [6.941, 1.296, 4.007], [10.24, 5.027, 0.865]]}}, "structure_relaxed_by_dft": {"cubic_cell_side_angstrom": 10.938, "positions_angstrom": {"Al": [[0.879, 4.321, 1.2], [9.215, 3.563, 5.005], [7.06, 9.542, 0.245], [10.284, 1.373, 6.912], [9.548, 4.939, 7.19], [3.742, 9.011, 0.192], [6.065, 7.904, 2.819], [7.695, 0.915, 5.549], [5.756, 10.865, 7.081], [6.558, 10.833, 2.848], [3.671, 10.419, 3.062], [0.143, 1.927, 0.684], [10.159, 5.642, 10.077], [4.413, 0.088, 9.71], [1.367, 3.376, 6.14], [1.04, 9.82, 1.396], [8.918, 4.076, 1.595], [10.048, 8.475, 10.341], [3.648, 9.356, 5.791], [7.623, 1.759, 0.451], [3.078, 2.931, 0.044], [7.95, 9.005, 4.764], [7.073, 2.896, 3.193], [2.195, 2.5, 3.14], [4.919, 1.856, 1.383], [4.307, 6.19, 9.964], [1.791, 4.379, 9.29], [9.178, 2.722, 9.551], [5.403, 7.85, 7.575], [7.448, 6.58, 0.064], [10.576, 7.045, 5.36], [1.669, 6.871, 0.324]], "La": [[1.134, 10.89, 8.747], [6.148, 5.688, 5.47], [5.308, 4.991, 1.663], [0.759, 10.318, 5.003], [4.59, 2.223, 5.203], [9.499, 7.875, 2.439], [2.42, 6.983, 3.592], [8.654, 8.654, 7.809], [5.561, 3.014, 8.633], [1.818, 7.44, 7.85]], "N": [[4.282, 1.661, 10.637], [6.998, 7.967, 1.212], [8.976, 6.989, 10.057], [0.423, 8.22, 0.696], [1.303, 3.154, 10.656], [3.475, 7.241, 0.247], [8.726, 3.589, 3.32], [1.018, 5.959, 9.758], [9.338, 2.515, 0.475], [6.478, 2.786, 1.453]], "O": [[5.972, 5.777, 10.31], [1.943, 4.124, 7.598], [3.572, 4.449, 10.02], [0.191, 9.681, 2.925], [9.169, 1.846, 5.644], [5.33, 9.473, 3.031], [0.049, 8.839, 8.873], [10.104, 6.572, 7.011], [2.479, 0.845, 3.617], [0.624, 0.288, 0.398], [6.567, 1.511, 6.734], [9.516, 4.38, 8.898], [2.997, 9.926, 9.767], [7.497, 2.14, 9.619], [3.469, 3.027, 1.851], [4.691, 10.747, 5.66], [5.315, 9.82, 10.724], [4.619, 0.84, 8.151], [5.939, 9.438, 8.084], [1.345, 7.4, 5.598], [7.215, 7.532, 4.151], [2.886, 9.249, 4.205], [10.705, 6.457, 3.728], [0.728, 2.823, 2.216], [9.572, 8.492, 5.208], [8.04, 9.933, 3.322], [4.478, 7.852, 6.055], [6.938, 7.074, 7.229], [7.465, 10.154, 6.018], [2.286, 9.671, 6.902], [4.872, 0.797, 2.721], [2.35, 3.45, 4.638], [10.265, 10.577, 6.939], [8.589, 9.597, 10.222], [4.852, 6.619, 3.226], [7.694, 5.307, 1.285], [5.751, 3.848, 3.893], [1.009, 1.645, 6.371], [7.153, 0.177, 1.127], [1.87, 5.637, 1.695], [4.157, 6.934, 8.425], [10.652, 4.054, 5.99], [5.01, 3.93, 6.653], [2.856, 9.765, 1.58], [10.241, 1.772, 8.589], [8.189, 4.488, 6.166], [6.937, 1.303, 4.016], [10.258, 5.031, 0.861]]}}, "run_times": ["melt and quench on the learned potential PET-MAD-S 1.6 (with VASP's single points, to correct its pressure), 6 runs (98 to 100 atoms): 5,404 to 6,011 s each on 4 vCPUs (Intel Xeon).", "r²SCAN+rVV10 relaxation in VASP, 6 runs (98 to 100 atoms): 391 to 1,079 s each on 16 vCPUs (AMD EPYC, Intel Xeon).", "r²SCAN response to a field in VASP, 4 runs (100 atoms): 1,031 to 2,675 s each on 16 vCPUs (AMD EPYC, Intel Xeon).", "r²SCAN+rVV10 force constants in VASP, 4 runs (100 atoms): 653 to 1,198 s each on 16 vCPUs (AMD EPYC).", "r²SCAN+rVV10 elastic constants in VASP, 6 runs (98 to 100 atoms): 725 to 2,167 s each on 16 vCPUs (AMD EPYC, Intel Xeon).", "HSE06 levels in VASP, 4 runs (100 atoms): 161 to 271 s each on 16 vCPUs (AMD EPYC, Intel Xeon).", "r²SCAN optical spectrum in VASP, 4 runs (100 atoms): 593 to 936 s each on 16 vCPUs (AMD EPYC, Intel Xeon)."]}